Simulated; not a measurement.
{"formula": "ZrC", "space_group": "Fm-3m", "property": "the elastic constants, and the bulk, shear and Young's moduli", "method": {"name": "small strains, starting from the crystal as relaxed in rVV10", "program": "VASP 6.6.1", "run_in": "rVV10", "as_run": ["VASP strained the relaxed crystal, in rVV10."], "in_general": "The cell is strained slightly along each independent direction, its atoms are relaxed, and the elastic constants are read from the stresses, in the ground state's own method and magnetic order. The moduli are Hill's means for a dense polycrystal at 0 K. They say how a perfect crystal gives at first, and nothing of when it yields or breaks. Our DFT code, VASP or ABINIT gives the forces and stresses, and our own scripts fit the constants to them. Outside our DFT code they also relax the atoms, and they correct VASP's stress for its cutoff."}, "notes": ["VASP strained the relaxed crystal, in rVV10."], "structure": {"cell": {"a": 4.74}, "sites": [["Zr", "4a", 0, 0, 0], ["C", "4b", 0.5, 0.5, 0.5]], "relaxed_in": "rVV10", "starting_structure": "a measured one from the Crystallography Open Database"}, "values": {"bulk_modulus_in_GPa": 216, "shear_modulus_in_GPa": 157, "Young's_modulus_in_GPa": 380}, "notes_on_the_results": {"notes": ["Elastic constants in GPa (atoms relaxed under strains of about 2%): C₁₁ = 445, C₁₂ = 102, C₄₄ = 148.", "A polycrystal, by Hill's mean: bulk modulus 216 GPa, shear modulus 157 GPa, Young's modulus 380 GPa, Poisson's ratio 0.21."]}, "run_times": {"this_calculation": ["The learned potential PET-OMat, finite-difference Hessian to precondition DFT's relaxation, 2 runs (2 atoms): 1 s each on 4 vCPUs (AMD EPYC).", "VASP, rVV10 relaxation in a fixed cell for the elastic constants, 2 runs (2 atoms, 24×24×24 k-mesh, 1 step): 93 to 98 s each on 16 vCPUs (AMD EPYC).", "Together these used 51 vCPU-minutes."]}}